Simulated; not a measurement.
{"property": "capture of carriers at a defect's level", "host": "Hf₀.₅Zr₀.₅O₂ in hafnia's polar orthorhombic form, with Hf and Zr in alternate (001) planes", "formula": "HfZrO4", "space_group": "Pc", "defect": "F on a site of O next to W on a site of Hf", "symbol": "F_O–W_Hf", "level": "(+3/+2)", "lies_on": "site 2 of O's 4 kinds (2 Hf and 1 Zr at a mean 2.11 Å in the crystal)", "series": ["Capture at the levels of F_O–W_Hf in Hf₀.₅Zr₀.₅O₂ in hafnia's polar orthorhombic form, with Hf and Zr in alternate (001) planes", "Capture at the (+3/+2) level of F_O in Hf₀.₅Zr₀.₅O₂ in hafnia's polar orthorhombic form, with Hf and Zr in alternate (001) planes, alone and with a neighbouring defect", "Capture at the (+3/+2) level of W_Hf in Hf₀.₅Zr₀.₅O₂ in hafnia's polar orthorhombic form, with Hf and Zr in alternate (001) planes, alone and with a neighbouring defect"], "method": "Every value is calculated by DFT, and not measured, in our plane-wave PAW DFT code. Each is under its method's name: the screened hybrid HSE06; DD-r²SCAN, which is r²SCAN with a share of 1/ε∞ = 0.205 of unscreened exact exchange; the middle-range hybrid HISS; or plain r²SCAN, whose gap is too narrow. The cell has 144 sites, on r²SCAN's lattice, with one mean-value k-point and smooth cutoffs centred on 510 eV (HSE06 and HISS) and 570 eV (DD-r²SCAN and r²SCAN). Each charge's start came from a search of many sites, shapes and spins in r²SCAN and HSE06, on an earlier build. HSE06 relaxed those starts. To find two states that a downhill path joins, one charge's structure is then given the other charge and relaxed. Each method relaxed both states at those spins, and followed each along the line through the minima, with closed shells kept unpolarised. Lower electronic states were searched for at both minima's structures, and not at the other points. The points take a looser SCF tolerance than the default, which moved a test's energy by under 0.2 meV. Where the carrier leaves its orbital on the defect, the difference of the two curves is extended as a straight line. Levels have Kumagai and Oba's correction (Phys. Rev. B 89, 195205), and count from that method's own band edges. The ions beyond the cell are added, as a second vibration that a point charge displaces, to the relaxation energies, Huang–Rhys factors, light, barriers and cross-sections. Cross-sections follow Alkauskas, Yan and Van de Walle (Phys. Rev. B 90, 075202), on each method's anharmonic curves. All take HSE06's electron–phonon coupling with the bands within 26 meV of the edge, uncorrected for the cell's charge, and a point charge's Sommerfeld factor at HSE06's harmonic mean mass. That analysis is by our own code. There is no spin–orbit coupling, dispersion term, vibrational entropy or narrowing of the gap by vibrations.", "lab_check": {"result": "This kind missed most of the marks that were set before it was compared with measurements. Only its levels passed. The figures are HSE06's, mostly for Si, Ge and GaN, and no gate oxide or silicon nitride was checked.", "levels": "Passed in HSE06 and DD-r²SCAN, and missed in the other two. 55 of 57 were found, and missed by 0.13 eV on average (10% of the gap), and by up to 0.67. DD-r²SCAN's missed by 0.13, HISS's by 0.18 and r²SCAN's by 0.28. Differences within a host missed by 0.14 eV, which is 90% of their mean size, though those over 0.2 eV had the right sign in 93% of pairs. The only three in oxides (Ga₂O₃ and ZnO) were all about 0.4 eV too shallow (34 to 71% of their depth). HSE06's gaps of GaN and AlN are 8% too narrow, and the other hybrids' 5 to 16% too wide. Oxides' gaps may be further off.", "relaxation_energies": "Missed. 20 were too large by 0.17 eV on average (53% of the measured mean), as an offset and not a factor, and the other hybrids' were larger still. In GaN about 0.07 eV of that comes from how the measured ones are defined. Changes within a host were good to 28%, and those over 0.1 eV had the right sign in 96% of pairs. Ten phonon energies were 37% too low, largely as they leave out the ions beyond the cell.", "light": "Missed. All 16 energies were too low, by 0.45 eV on average (17%; DD-r²SCAN's missed by 12% and HISS's by 11%) and by up to 1.3 in ZnO, though changes over 0.2 eV within a host all had the right sign. Ten widths in GaN were within 11% on average, but their order was unreliable.", "cross_sections": "Missed badly. 30 of 44 got a value. The 16 that release under three times their relaxation energy were off by a median factor of 10, and by up to 10⁵. The other 14 were off by a median factor of about 6,000, and by up to 10¹⁰ or more, nearly all too low, as were all 7 at attractive centres.", "barriers": "Missed. The cross-sections' own had a value for only 11, which missed by 0.02 eV on average, or as much as their size. Of the 16 classical barriers on the curves, 8 were under 0.1 eV, and the rest were 0.12 to 2.3 eV. So a high barrier or a small cross-section here doesn't show that the real capture is slow."}, "known_error": "A random sample, of 69 levels of 25 defects, was repeated in HSE06 in a cell about twice as large, at one k-point. In gaps over 2 eV the levels moved by 0.3% of the gap on average, the relaxation energies by 1.5% of their mean and the barriers by 5% of theirs. In narrower gaps those were 1.3%, 7% and 27%, the last mostly in a few cases. Cross-sections typically moved under twofold, but at worst by over 10⁵ (in Ge). By the later, fuller set of those repeats, about one in nine distances between the minima, and one in seven Huang–Rhys factors, moved by 10% or more. Searching 26 crossings in all coordinates changed their barriers by about 20% of their mean, and lowered 5 by over 0.1 eV. In a small cell, VASP's HSE06 repeated 172 sums of the two relaxation energies to 0.3% of their mean in the wider gaps, and to 0.5% in the narrower. In one more it ended in another electronic state, and was 55% higher. A barrier that rests on an extended curve is rough. Searching 61 defects again, with three times the random moves, found a lower state at 7 of their 183 stable charges (4%).", "definitions": "Q is the mass-weighted distance along the straight line from the higher charge's minimum (x = 0) to the lower's (x = 1). A charge's relaxation energy is its energy at the other's structure above its own minimum. Its phonon energy is from the cell's curvature along Q about that minimum, and its Huang–Rhys factor counts the phonons in its relaxation. A barrier on the curves is the least classical energy at which the two states meet, with the carrier at its band's edge. Tunnelling or a crossing off the line can make a real activation energy far lower, and a repulsive centre's field adds to it. Marcus's is (released − λ)²/4λ, for the mean relaxation energy λ, where the two are within twofold. A capture is inverted if it releases more than the final charge's relaxation energy. Light's energies are vertical ones, between the level and that band's edge. They're given where they lie in the gap and both charges keep the carrier on the defect, and don't show that it glows. A width is at half height, for a Gaussian. It takes one vibration along the line for all those in the cell, and so is narrower than they would give wherever soft and stiff ones both take part. A cross-section is for direct capture by many phonons alone, into one final structure, and is the coefficient over √(3kT/m), with the density-of-states mass. It leaves out capture through excited or hydrogen-like states, other vibrations, Auger capture and light, so a real one can be far larger. The carrier is taken to be in its band, though many oxides trap holes by themselves. A host's atom between the sites, with an empty site beside it, has sometimes just swung aside by about 1 Å, with its bonds whole. A small v is a vacancy.", "notes_with_values_in_HSE06_unless_they_name_another_method": ["In this host HSE06 traps a hole with no defect, about 0.35 eV from its band's edge. So a defect binds one only by as much as its level is deeper than that."], "band_gap_eV": {"HSE06": 5.62, "DD-r²SCAN": 6.33, "HISS": 6.49, "r²SCAN": 4.47}, "level_above_valence_band_eV": {"HSE06": 2.89, "DD-r²SCAN": 3.16, "HISS": 3.23, "r²SCAN": 2.26}, "distance_between_the_minima_u½Å": {"HSE06": 2.11, "DD-r²SCAN": 2.1, "HISS": 2.16, "r²SCAN": 1.94}, "longest_move_of_an_atom_Å": {"HSE06": 0.16, "DD-r²SCAN": 0.16, "HISS": 0.16, "r²SCAN": 0.15}, "part_of_each_relaxation_energy_from_ions_beyond_the_cell_eV": 0.29, "states": [{"charge": 3, "net_spin_μB": 0, "structure_in_HSE06": "One F lies on a 3-fold site of O, with 1 Hf at 2.13 Å, 1 Zr at 2.28 Å, 1 W at 2.35 Å and 5 O at 2.39 to 2.74 Å. One W lies on a 7-fold site of Hf, with 6 O at 1.80 to 2.14 Å and 1 F at 2.35 Å. Those two atoms are 2.35 Å apart.", "relaxation_energy_eV": {"HSE06": 1.0, "DD-r²SCAN": 1.03, "HISS": 1.09, "r²SCAN": 0.91}, "phonon_energy_meV": {"HSE06": 37, "DD-r²SCAN": 38, "HISS": 38, "r²SCAN": 37}, "Huang_Rhys_factor": {"HSE06": 23.0, "DD-r²SCAN": 23.0, "HISS": 24.0, "r²SCAN": 20.0}}, {"charge": 2, "net_spin_μB": 1, "structure_in_HSE06": "One F lies on a 3-fold site of O, with 1 Hf at 2.13 Å, 1 Zr at 2.23 Å, 1 W at 2.38 Å and 5 O at 2.47 to 2.71 Å. One W lies on a 7-fold site of Hf, with 6 O at 1.88 to 2.15 Å and 1 F at 2.38 Å. Those two atoms are 2.38 Å apart.", "relaxation_energy_eV": {"HSE06": 1.03, "DD-r²SCAN": 1.06, "HISS": 1.13, "r²SCAN": 0.93}, "phonon_energy_meV": {"HSE06": 38, "DD-r²SCAN": 39, "HISS": 39, "r²SCAN": 39}, "Huang_Rhys_factor": {"HSE06": 23.0, "DD-r²SCAN": 23.0, "HISS": 25.0, "r²SCAN": 20.0}}], "electron_capture": {"reaction": "F_O–W_Hf(+3) + e⁻ → F_O–W_Hf(+2)", "centre": "attractive", "energy_released_eV": {"HSE06": 2.73, "DD-r²SCAN": 3.17, "HISS": 3.26, "r²SCAN": 2.21}, "barrier_rests_on_an_extended_curve_in": "HSE06, DD-r²SCAN, HISS and r²SCAN", "Marcus's_barrier_eV": {"HSE06": 0.73, "DD-r²SCAN": 1.08, "HISS": 1.04, "r²SCAN": 0.46}, "emitted_light_eV": {"HSE06": 1.7, "DD-r²SCAN": 2.11, "HISS": 2.13, "r²SCAN": 1.28}, "its_width_at_0_K_eV": {"HSE06": 0.53, "DD-r²SCAN": 0.54, "HISS": 0.56, "r²SCAN": 0.51}, "absorbed_light_that_frees_the_carrier_eV": {"HSE06": 3.73, "DD-r²SCAN": 4.2, "HISS": 4.35, "r²SCAN": 3.12}, "doubts_on_the_cross_section": "With the coupling at F_O–W_Hf(+3) instead, HSE06 gives 2.5e-22 cm². An attractive centre often captures much faster through its hydrogen-like states.", "direct_multiphonon_cross_section_at_300_K_cm²": {"HSE06": 5.1e-21, "DD-r²SCAN": 7.5e-24, "HISS": 1.5e-23, "r²SCAN": 8.5e-19}, "its_range_among_the_hybrids_in_decades": 2.8, "in_HSE06": {"coupling_eV_per_u½Å": 0.0073, "coupling_taken_at": "F_O–W_Hf(+2)", "Sommerfeld_factor_at_300_K": 28.0, "coefficient_at_300_K_cm³_per_s": 4.5e-14, "cross_section_cm²": {"150 K": 9.7e-22, "450 K": 4e-20}, "its_activation_energy_near_300_K_eV": 0.11}}, "hole_capture": {"reaction": "F_O–W_Hf(+2) + h⁺ → F_O–W_Hf(+3)", "centre": "repulsive", "energy_released_eV": {"HSE06": 2.89, "DD-r²SCAN": 3.16, "HISS": 3.23, "r²SCAN": 2.26}, "Marcus's_barrier_eV": {"HSE06": 0.87, "DD-r²SCAN": 1.07, "HISS": 1.02, "r²SCAN": 0.49}, "emitted_light_eV": {"HSE06": 1.89, "DD-r²SCAN": 2.13, "HISS": 2.14, "r²SCAN": 1.35}, "its_width_at_0_K_eV": {"HSE06": 0.52, "DD-r²SCAN": 0.53, "HISS": 0.54, "r²SCAN": 0.5}, "absorbed_light_that_frees_the_carrier_eV": {"HSE06": 3.92, "DD-r²SCAN": 4.22, "HISS": 4.36, "r²SCAN": 3.18}, "direct_multiphonon_cross_section_at_300_K_cm²": {"HSE06": "under 1e-24", "DD-r²SCAN": "under 1e-24", "HISS": "under 1e-24", "r²SCAN": 3.8e-23}, "in_HSE06": {"coupling_eV_per_u½Å": 0.02, "coupling_taken_at": "F_O–W_Hf(+3)", "Sommerfeld_factor_at_300_K": 0.00048}}, "agreement_between_methods": {"the_level_lies": {"in the gap's upper half": "HSE06 and r²SCAN", "in the gap's lower half": "DD-r²SCAN and HISS"}, "the_lower_barrier_on_the_curves_is": {"the electron's": "HSE06, DD-r²SCAN, HISS and r²SCAN"}, "the_electron's_capture_is": {"inverted": "HSE06, DD-r²SCAN, HISS and r²SCAN"}, "the_hole's_capture_is": {"inverted": "HSE06, DD-r²SCAN, HISS and r²SCAN"}, "range_of_λ_among_the_hybrids_as_percent_of_its_mean": 9}, "atoms_in_HSE06": {"orbital_that_takes_the_carrier": "By Löwdin's projections at x = 0.5 and one k-point, which can make like atoms differ, it has 67% on W1 (mostly d), and 1% on the half of the atoms that is furthest from the defect.", "bonds_and_near_distances_that_change_most_Å_from_+3_to_+2": ["Hf3–O1 2.491 → 2.297", "O3–Hf2 2.561 → 2.390", "Zr2–O5 2.403 → 2.320", "O1–W1 1.800 → 1.880", "O3–W1 1.896 → 1.976", "Zr3–O4 2.170 → 2.098"], "columns": "atom | place at x = 0, in Å from the defect's middle | move to x = 1, in Å | moments at x = 0 and 1, in μB | Bader charges likewise", "nearest_atoms": ["F1 | 0.95 -0.57 -0.39 | -0.02 -0.05 -0.09 | 0.00 0.01 | -0.81 -0.81", "W1 | -0.95 0.57 0.39 | 0.00 -0.01 -0.01 | 0.00 0.76 | 3.23 2.88", "O1 | -1.57 -0.94 -0.36 | -0.06 -0.12 0.07 | 0.00 0.03 | -1.16 -1.25", "O3 | 0.02 1.57 -0.90 | 0.08 0.09 0.02 | 0.00 0.03 | -1.25 -1.30", "O4 | -0.37 -0.49 1.89 | 0.05 -0.06 0.03 | 0.00 0.03 | -1.26 -1.31", "O5 | 0.39 1.76 1.50 | -0.04 0.02 0.05 | 0.00 0.01 | -1.34 -1.34", "Hf1 | 1.85 -2.36 0.35 | -0.01 0.00 0.01 | 0.00 0.00 | 2.80 2.80", "O6 | -2.46 1.44 -0.86 | 0.03 0.01 -0.05 | 0.00 0.02 | -1.33 -1.34", "Zr1 | 1.51 0.48 -2.33 | -0.02 0.01 0.00 | 0.00 0.00 | 2.75 2.75", "O7 | 3.47 -1.21 -0.44 | 0.01 -0.01 0.01 | 0.00 0.00 | -1.38 -1.38", "O8 | 0.22 -3.16 -0.93 | 0.00 -0.02 0.01 | 0.00 0.00 | -1.39 -1.38", "Zr2 | -1.17 2.90 2.92 | -0.01 -0.03 -0.03 | 0.00 0.01 | 2.75 2.75", "Hf2 | 1.84 2.86 0.35 | -0.05 -0.04 -0.02 | 0.00 0.01 | 2.78 2.78", "Zr3 | -1.20 -2.25 2.87 | 0.02 0.02 0.00 | 0.00 0.01 | 2.77 2.76", "Hf3 | -3.56 -2.26 0.38 | 0.05 0.03 -0.01 | 0.00 0.01 | 2.78 2.79"]}, "curves_in_HSE06": {"columns": "x | Q in u½Å | the cell's energy in eV above its own minimum, of F_O–W_Hf(+3) | of F_O–W_Hf(+2). Brackets mark a point that the curve leaves out, as one charge's electrons are changing their state there or before it, and a dash one that wasn't obtained.", "points": ["-1.85 | -3.90 | 2.609 | –", "-1.37 | -2.89 | 1.407 | –", "-0.91 | -1.91 | 0.605 | (2.553)", "-0.44 | -0.93 | 0.142 | 1.527", "0.00 | 0.00 | 0.000 | 0.745", "0.25 | 0.53 | 0.045 | 0.422", "0.50 | 1.05 | 0.179 | 0.189", "0.75 | 1.58 | 0.401 | 0.048", "1.00 | 2.11 | 0.711 | 0.000", "1.43 | 3.01 | 1.453 | 0.144", "1.87 | 3.95 | 2.504 | 0.608", "2.31 | 4.88 | 3.852 | 1.412", "2.76 | 5.82 | 5.557 | 2.618"]}, "host_crystal": {"primitive_cell_Å": ["0.0000 5.0511 0.0000", "-0.0077 0.0000 5.0781", "5.2654 0.0000 -0.0080"], "supercell_matrix": [[-2, 1, -1], [1, -2, -1], [-1, -2, 1]], "nearest_image_Å": 12.5, "means_over_directions_in_r²SCAN": {"optical_permittivity": 4.88, "static_permittivity": 23.6, "mean_longitudinal_optical_phonon_meV": 83}, "masses_of_one_band_and_valley_in_HSE06": {"electron": {"density_of_states": 1.8, "harmonic_mean": 1.8}, "hole": {"density_of_states": 2.5, "harmonic_mean": 1.7}}}, "notes_on_the_results": {"notes_with_values_in_HSE06_unless_they_name_another_method": ["In the search for starts this pair at +3 and +2 lay above its separated parts at every Fermi level, so there it isn't bound, and would last only while they can't move."]}, "run_times": ["HSE06 relaxation and search for lower electronic states in our DFT code, 3 runs (144 atoms): 30 to 38 s each on one H100.", "HSE06 in our DFT code: both charges' relaxations, the points of both curves, and the searches for lower electronic states (144 atoms): 258 s on one H100.", "HSE06 relaxation of the perfect supercell, and band edges in the primitive cell, in our DFT code (144 atoms): 24 s on one H200.", "HSE06 electron–phonon couplings with the band edges in our DFT code (144 atoms): 149 s on one H100.", "DD-r²SCAN in our DFT code: both charges' relaxations, the points of both curves, and the searches for lower electronic states (144 atoms): 324 s on one H100.", "DD-r²SCAN relaxation of the perfect supercell, and band edges in the primitive cell, in our DFT code (144 atoms): 31 s on one H200.", "HISS in our DFT code: both charges' relaxations, the points of both curves, and the searches for lower electronic states (144 atoms): 297 s on one H100.", "HISS relaxation of the perfect supercell, and band edges in the primitive cell, in our DFT code (144 atoms): 34 s on one H200.", "r²SCAN in our DFT code: both charges' relaxations, the points of both curves, and the searches for lower electronic states (144 atoms): 1,042 s on 32 vCPUs (AMD EPYC 9755).", "r²SCAN relaxation of the perfect supercell, and band edges in the primitive cell, in our DFT code (144 atoms): 30 s on 32 vCPUs (AMD EPYC)."]}